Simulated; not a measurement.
{"formula": "TiV2Sn", "space_group": "P4_2/mmc", "property": "magnetic moments under pressure", "method": {"name": "r²SCAN, from cells of slightly less and more volume with the shape and atoms relaxed, at 0 K", "program": "dft", "known_error": "In our tests of r²SCAN on three strongly magnetic metals, the net moment's fall with pressure was within 12% of the measured one in two of them, but three times too small in YFe₂, and in 29 crystals whose d ln m/d ln V was 1 or more, another meta-GGA found no magnetic order in half, and typically differed by a factor of two in the rest."}, "notes": ["r²SCAN can give V, Cr or Mn moments that are too large, or that the real metal lacks, and may then make it far too soft. In one test, on ten metals in which a third or more of the atoms were of those elements and had at least 1 μB, three bulk moduli were 24 to 43% below the measured ones, and the rest within 18%.", "The values leave out spin–orbit coupling.", "The remaining notes are on the crystal's structure and ground state.", "r²SCAN can give a metal moments that are too large, or that the real one lacks, and can choose the wrong order.", "r²SCAN's large moments on V made several metals' volumes over 5% too large in our tests."], "caution": "The crystal's structure or ground state is in some doubt; see the notes after the results.", "structure": {"cell": {"a": 5.107, "c": 5.141}, "sites": [["Ti", "2e", 0, 0, 0.25], ["V", "4k", 0.2436, 0.5, 0.5], ["Sn", "2c", 0, 0.5, 0]], "relaxed_in": "r²SCAN", "starting_structure": "a calculated one from the Open Quantum Materials Database"}, "values": {"log_moment_slope_with_log_volume": 1.86, "hydrostatic_bulk_modulus_GPa": 113}, "ground_state": {"method": "r²SCAN", "program": "dft", "energy_above_hull_meV_per_atom": 118, "magnetic_order": "antiferromagnetic"}, "notes_on_the_results": {"notes": ["With 2% less and more volume (steps of 0.02 in ln V), and the shape and atoms relaxed, in the same magnetic order, the pressure changes by +2.35 and −2.16 GPa, which is a bulk modulus of 113 GPa. Each 1% of volume changes a by 0.30% and c by 0.40%.", "The integral of the spin density's size, which is 1.18 μB per atom, changes by −3.78% when squeezed and by +3.64% when stretched, so d ln m/d ln V is 1.86.", "The remaining notes are on the crystal's structure and ground state.", "The crystal lies 118 meV per atom above another structure of this formula, one from our own calculations in space group Fm-3m.", "In its magnetic order, a distortion strains the crystal by up to 1.6% and shifts atoms by up to 0.08 Å, which is averaged out in the structure that is given."]}, "run_times": {"this_property": ["r²SCAN relaxation in a fixed cell, 8 runs (8 atoms, 640 k-points, spin-polarised): from 30 s (2 steps) to 79 s (4 steps) on 16 vCPUs (Intel Xeon), summing to 7.0 min."]}}